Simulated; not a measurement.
{"material": "amorphous In₃₇Sn₃₆Zn₂₇ oxide", "family": "amorphous oxide semiconductors", "design": {"base": "Zn", "second": "Sn", "second_percent": 36, "third": "In", "third_percent": 37, "fourth": null, "fourth_percent": 0}, "nominal_atomic_percent": {"In": 14.54, "O": 60.71, "Sn": 14.15, "Zn": 10.61}, "method": "One cell of this glass, which learned potentials quenched from the melt and DFT then relaxed. One cell's values scatter about the glass's. Springs kept the hot anions from pairing. So fast a quench leaves more disorder than a real glass has, and the composition may really crystallise or unmix. VASP then calculated the cells in r²SCAN+rVV10 at one k-point, without spin. A cell counts as relaxed if no force is over 0.15 eV/Å. A learned potential proposes how the ions follow a strain or a field, and directions in which it slides are pinned. That can leave one cell's modulus a fifth too high. The moduli are Voigt's averages, an upper bound. Neighbours are counted within 1.32 times the cation's usual distance to its three nearest anions, and their means are over the cations. The mean bond length averages each kind of bond's median. The formation energy is from the elements' crystals and molecules, whose runs had their own cutoff and k-meshes, with no correction. The electrons' responses are plain r²SCAN's. ε∞ is from our DFT code, by perturbation theory on a 3×3×3 mesh, with the cells as VASP had relaxed them. The ions' part of κ is VASP's, with Born charges from a finite field at one k-point. The spectrum is VASP's, of independent electrons on a 3×3×3 mesh, with the empty bands raised by HSE06's shift. Tauc's line is fitted where α is 30,000 to 200,000 per cm, and no gap is given where it ends well below the cells' lowest transitions. The index is at 633 nm, from our DFT code's ε∞, with that spectrum's dispersion.", "check_against_measurements": {"summary": "Against measurements on dense films and bulk glasses of oxides and oxynitrides, this method's mean error, and its root-mean-square error in a change, were: density 1% low and 5% (45 cases); Young's modulus 18% low and 21% (29 cases); index 1% high and 3% (34 cases); dielectric constant κ 3% low and 37% (76 cases); Tauc gap 13% low and 23% (31 cases, and 1 with no value). Over amorphous materials of all sorts, they were 1% high and 2% for 50 bond lengths, and 1% high and 13% for 53 coordination numbers. No formation energy or thermal conductivity was compared. Those cases had ε∞ from VASP's finite field at one k-point, so the index and κ with our DFT code's ε∞ haven't been compared with measurements.", "properties": {"density": {"bar": "met", "least_change_taken_as_resolved": "12%"}, "Young's modulus": {"bar": "missed, with an error in a change of 21% (23% among films), against a bar of 11% and 64% for predicting no change", "least_change_taken_as_resolved": "26%"}, "refractive index": {"bar": "missed, with an error in a change of 4.1% among films, against a bar of 3.5% and 19% for predicting no change", "least_change_taken_as_resolved": "7%"}, "dielectric constant κ": {"bar": "missed, with an error in a change of 37% (45% among films), against a bar of 15% and 90% for predicting no change", "least_change_taken_as_resolved": "57%"}, "mean bond length": {"bar": "missed, with an error in a change of 2.7% among films, against a bar of 2% and 22% for predicting no change", "least_change_taken_as_resolved": "4%"}, "mean coordination number": {"bar": "missed, with an error in a change of 13% (15% among films), against a bar of 10% and 69% for predicting no change", "least_change_taken_as_resolved": "17%"}}}, "atoms_in_the_cell": {"In": 14, "O": 59, "Sn": 14, "Zn": 10}, "density_g_per_cm3": 6.608, "youngs_modulus_gpa": 118.056, "mean_coordination": 5.263, "mean_bond_length_angstrom": 2.086, "formation_energy_ev_per_atom": -1.739, "static_dielectric_constant": 15.817, "refractive_index": 2.214, "bulk_modulus_gpa": 128.291, "shear_modulus_gpa": 43.834, "electronic_dielectric_constant": 4.518, "hse06_gap_between_levels_at_gamma_ev": 1.912, "failures": [], "structure_from_the_learned_potential": {"cubic_cell_side_angstrom": 10.699, "positions_angstrom": {"In": [[7.343, 2.907, 3.137], [8.719, 0.681, 6.451], [8.858, 6.853, 3.492], [6.26, 9.915, 3.841], [8.045, 3.77, 8.633], [3.661, 8.474, 1.564], [3.49, 4.488, 0.813], [4.719, 3.108, 8.738], [2.827, 4.571, 4.388], [1.415, 10.267, 5.518], [0.538, 0.551, 8.748], [0.113, 9.513, 0.876], [0.274, 6.936, 6.685], [3.057, 5.586, 7.857]], "O": [[6.373, 4.47, 1.996], [8.177, 8.707, 4.621], [10.149, 0.4, 4.881], [7.666, 10.106, 2.298], [7.442, 7.084, 1.704], [6.523, 6.626, 7.25], [3.926, 10.591, 8.903], [9.505, 4.535, 9.952], [0.571, 2.931, 2.038], [2.358, 6.188, 5.936], [4.541, 0.354, 4.415], [1.643, 7.144, 8.536], [10.375, 0.457, 2.127], [9.943, 10.119, 7.64], [0.893, 3.336, 5.129], [7.193, 8.035, 9.85], [6.64, 2.66, 9.555], [5.477, 1.585, 7.476], [4.226, 8.079, 10.212], [0.541, 8.369, 5.154], [6.163, 10.547, 10.535], [4.602, 5.956, 4.622], [1.938, 0.873, 3.901], [0.095, 4.91, 7.485], [3.578, 2.795, 5.297], [4.078, 6.258, 1.734], [5.59, 8.654, 5.483], [4.295, 5.257, 9.616], [1.568, 5.712, 3.165], [9.158, 2.954, 4.207], [9.269, 10.35, 10.339], [5.653, 1.73, 2.35], [9.068, 7.588, 7.432], [9.852, 7.593, 10.32], [9.517, 5.589, 1.904], [7.925, 4.467, 6.679], [2.991, 8.389, 3.808], [5.484, 8.389, 2.537], [9.954, 5.895, 5.061], [1.382, 9.651, 9.787], [10.157, 8.355, 2.668], [1.621, 8.004, 1.328], [1.6, 0.912, 7.067], [4.801, 4.473, 7.14], [8.162, 2.356, 1.266], [2.388, 3.599, 8.256], [3.242, 3.403, 2.629], [7.117, 0.81, 5.118], [4.233, 7.41, 7.732], [2.745, 9.106, 6.641], [1.492, 5.046, 0.051], [7.044, 5.427, 9.798], [6.168, 3.43, 4.777], [7.094, 6.147, 4.351], [0.343, 2.174, 9.937], [4.146, 2.612, 10.691], [9.426, 2.463, 7.341], [7.357, 9.785, 7.61], [3.406, 10.636, 1.567]], "Sn": [[7.383, 8.152, 6.337], [0.216, 1.903, 3.67], [8.52, 6.126, 0.259], [5.334, 1.795, 5.566], [5.79, 6.257, 2.742], [3.673, 1.428, 2.903], [6.186, 5.116, 5.871], [3.806, 7.734, 5.582], [0.611, 3.994, 9.22], [8.844, 8.933, 8.946], [2.986, 8.861, 8.691], [1.2, 7.613, 3.398], [9.761, 4.026, 5.873], [5.635, 6.802, 9.213]], "Zn": [[0.493, 4.767, 1.89], [4.29, 0.566, 10.696], [1.057, 6.974, 10.391], [6.13, 2.932, 0.711], [10.009, 2.058, 0.873], [7.692, 0.594, 0.703], [9.272, 10.006, 3.439], [5.86, 10.664, 8.568], [2.129, 2.596, 6.529], [6.727, 8.883, 0.952]]}}, "structure_relaxed_by_dft": {"cubic_cell_side_angstrom": 10.694, "positions_angstrom": {"In": [[7.34, 2.896, 3.141], [8.718, 0.672, 6.443], [8.855, 6.853, 3.493], [6.257, 9.916, 3.83], [8.037, 3.756, 8.636], [3.661, 8.471, 1.566], [3.488, 4.49, 0.815], [4.709, 3.103, 8.732], [2.834, 4.569, 4.388], [1.411, 10.257, 5.512], [0.533, 0.558, 8.741], [0.109, 9.511, 0.872], [0.275, 6.931, 6.678], [3.052, 5.583, 7.856]], "O": [[6.36, 4.462, 2.003], [8.172, 8.703, 4.61], [10.143, 0.399, 4.876], [7.66, 10.105, 2.284], [7.432, 7.075, 1.69], [6.522, 6.623, 7.244], [3.921, 10.587, 8.896], [9.499, 4.526, 9.952], [0.593, 2.93, 2.04], [2.355, 6.184, 5.933], [4.531, 0.344, 4.418], [1.638, 7.142, 8.53], [10.382, 0.461, 2.118], [9.947, 10.1, 7.632], [0.896, 3.335, 5.129], [7.176, 8.043, 9.822], [6.63, 2.645, 9.553], [5.468, 1.584, 7.469], [4.223, 8.074, 10.211], [0.534, 8.362, 5.146], [6.157, 10.547, 10.53], [4.602, 5.958, 4.619], [1.937, 0.872, 3.9], [0.1, 4.905, 7.483], [3.586, 2.796, 5.291], [4.077, 6.258, 1.732], [5.587, 8.653, 5.478], [4.294, 5.254, 9.616], [1.573, 5.713, 3.172], [9.155, 2.95, 4.206], [9.255, 10.346, 10.328], [5.648, 1.724, 2.362], [9.065, 7.58, 7.422], [9.84, 7.583, 10.317], [9.51, 5.577, 1.914], [7.923, 4.455, 6.683], [2.986, 8.394, 3.807], [5.485, 8.386, 2.541], [9.939, 5.889, 5.066], [1.372, 9.641, 9.781], [10.146, 8.354, 2.657], [1.623, 8.003, 1.327], [1.59, 0.909, 7.057], [4.804, 4.48, 7.144], [8.163, 2.366, 1.27], [2.393, 3.588, 8.26], [3.25, 3.407, 2.629], [7.12, 0.812, 5.103], [4.233, 7.41, 7.731], [2.737, 9.101, 6.64], [1.493, 5.042, 0.05], [7.037, 5.423, 9.798], [6.181, 3.426, 4.789], [7.097, 6.14, 4.346], [0.35, 2.176, 9.938], [4.127, 2.611, 10.684], [9.425, 2.449, 7.349], [7.354, 9.783, 7.598], [3.39, 10.628, 1.563]], "Sn": [[7.381, 8.15, 6.327], [0.217, 1.906, 3.671], [8.521, 6.109, 0.262], [5.336, 1.789, 5.558], [5.788, 6.257, 2.743], [3.666, 1.426, 2.905], [6.19, 5.115, 5.869], [3.805, 7.733, 5.58], [0.613, 3.992, 9.216], [8.84, 8.923, 8.939], [2.981, 8.857, 8.69], [1.198, 7.613, 3.39], [9.758, 4.019, 5.873], [5.631, 6.799, 9.202]], "Zn": [[0.502, 4.767, 1.897], [4.287, 0.571, 10.692], [1.06, 6.969, 10.391], [6.119, 2.933, 0.71], [10.008, 2.074, 0.874], [7.695, 0.606, 0.693], [9.261, 10.007, 3.431], [5.864, 10.669, 8.566], [2.135, 2.594, 6.531], [6.726, 8.883, 0.943]]}}, "run_times": ["r²SCAN response to a field in our DFT code, 4 runs (97 to 104 atoms): 28 to 34 s each on one H100."]}